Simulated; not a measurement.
{"formula": "Ti11O18", "space_group": "P1", "property": "band gap", "method": {"name": "HSE06, without phonons or spin–orbit coupling", "program": "dft", "known_error": "In our tests on seven magnetic oxides of Ti or V, HSE06's gap was 0.9 to 2.2 eV wider than the measured one."}, "notes": ["Whether the gap is direct is left open, since the calculated cell is nearly 3 copies of a smaller one, whose bands it folds together.", "HSE06 can hold up moments and open a false gap in a compound that is really a metal, as many with one d electron or a mixed valence are.", "The remaining notes are on the crystal's structure and ground state.", "r²SCAN+U can choose the wrong magnetic order, or give one to a crystal that really has none.", "A U can give moments to a compound with one d electron that really has none, as it does the metal SrVO₃, and VO₂, whose ions really pair."], "structure": {"cell": {"a": 5.517, "b": 7.548, "c": 8.842, "alpha": 113.27, "beta": 105.03, "gamma": 95.82}, "sites": [["Ti", "1a", 0, 0, 0], ["Ti", "1a", 0.0047, 0.495, 0.9945], ["Ti", "1a", 0.2622, 0.8775, 0.3459], ["Ti", "1a", 0.2665, 0.3868, 0.3393], ["Ti", "1a", 0.3359, 0.3374, 0.6632], ["Ti", "1a", 0.5766, 0.1899, 0.9806], ["Ti", "1a", 0.5955, 0.7074, 0.9918], ["Ti", "1a", 0.654, 0.6597, 0.3271], ["Ti", "1a", 0.6619, 0.1631, 0.3334], ["Ti", "1a", 0.9321, 0.0252, 0.6683], ["Ti", "1a", 0.9451, 0.5526, 0.6601], ["O", "1a", 0.0182, 0.3095, 0.1169], ["O", "1a", 0.0377, 0.3427, 0.4573], ["O", "1a", 0.0189, 0.3374, 0.7664], ["O", "1a", 0.2058, 0.0485, 0.5471], ["O", "1a", 0.2424, 0.0625, 0.8825], ["O", "1a", 0.2582, 0.0588, 0.2395], ["O", "1a", 0.341, 0.6203, 0.7766], ["O", "1a", 0.336, 0.6525, 0.4097], ["O", "1a", 0.369, 0.6745, 0.1342], ["O", "1a", 0.5615, 0.3607, 0.2184], ["O", "1a", 0.5688, 0.3712, 0.5255], ["O", "1a", 0.5949, 0.3955, 0.905], ["O", "1a", 0.651, 0.9681, 0.4373], ["O", "1a", 0.6899, 1.0088, 0.1036], ["O", "1a", 0.7255, 0.0341, 0.8139], ["O", "1a", 0.8888, 0.7242, 0.5524], ["O", "1a", 0.9133, 0.7132, 0.9017], ["O", "1a", 0.9086, 0.7099, 0.2014]], "relaxed_in": "r²SCAN+U (U = 1.4 eV on Ti)", "starting_structure": "a calculated one from the Materials Project"}, "values": {"band_gap_eV": 1.45, "gap_type": null, "least_direct_gap_eV": null, "sizes_of_the_largest_moments_within_atomic_spheres_μB": {"Ti": 0.65}}, "ground_state": {"method": "r²SCAN+U", "program": "dft", "energy_above_hull_meV_per_atom": 37, "band_gap_eV": 0.73, "magnetic_order": "ferrimagnetic"}, "notes_on_the_results": {"notes": ["The remaining notes are on the crystal's structure and ground state.", "Its opposed Ti moments are equal, as in an antiferromagnet, and it counts as ferrimagnetic only because no symmetry relates their sites."]}, "run_times": {"this_property": ["HSE06 single point with band energies (29 atoms, 36 k-points, bands at 8 k-points, spin-polarised): 4.6 min on 16 vCPUs (AMD EPYC)."]}}